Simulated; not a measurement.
{"formula": "TmPtSn", "space_group": "P-62m", "property": "optical response and colour of a metal", "method": {"name": "r²SCAN", "program": "our DFT code", "known_error": "In our tests on 21 metals, its reflectance near 633 nm missed the measured one by 4 percentage points in the median, but by 19 to 28 in copper, TiN and AuAl₂, and in an earlier test by 38 in VN."}, "notes": ["The spectrum is that of independent particles, without local fields or spin–orbit coupling. The free electrons' damping isn't calculated, but taken as 0.1 eV. The transitions between bands are smeared by 0.1 eV, and their lifetimes, which would smooth peaks and dips, are left out.", "A reflectance is a flat surface's at normal incidence, and the colour is that of its mirror reflection in daylight. They and ε are means over polarisations. The film is free-standing and has that mean ε, and the sunlight is AM1.5G. The sphere is far smaller than the wavelength, and a value for a range is a mean over photon energy. The dip is the lowest clear local minimum from 390 to 750 nm, and its place is only rough.", "The 4f electrons of Tm are held in the core, so every transition from or to them is missing.", "The lowest plasmon is taken as the first energy at which ε₁ rises through zero with an ε₂ under 2, or under 5 if that zero is sharp. The strongest peak of energy loss can lie far higher. Over 8 eV ε₁ often grazes zero, so the plasmon can be many eV wide, and another zero could have counted. Its energy hasn't been tested against measurement.", "The remaining notes are on the crystal's structure and ground state.", "Tm is calculated as trivalent, with its 4f electrons held in the core, so their moment and levels are left out. Its PAW file is pslibrary's, regenerated with an added f projector that was set by agreement with VASP.", "The ground state's values with spin–orbit coupling are our DFT code's without it, plus the changes that VASP finds in r²SCAN, since our DFT code can't add it with our PAW files that hold 4f electrons in the core."], "caution": "The crystal's structure or ground state is in some doubt; see the notes after the results.", "values": {"unscreened_plasma_energy_of_free_electrons_eV": 3.12, "least_unscreened_plasma_energy_over_polarisations_eV": 2.4, "polarisation_of_plasmon_and_onset": "along c", "lowest_plasmon_eV": 14.88, "interband_onset_eV": null, "reflectance_percent": {"450 nm": 41, "550 nm": 47, "633 nm": 54, "650 nm": 54}, "permittivity_at_633_nm": {"ε1": 5.0, "ε2": 22}, "dip_in_reflectance": {"wavelength_nm": 440, "reflectance_percent": 40}, "interband_ε2": {"0.5 eV": 8.4, "0.75 eV": 6.9, "1 eV": 13, "1.25 eV": 22, "1.5 eV": 30, "2 eV": 22, "3 eV": 17, "5 eV": 8.4}, "colour_CIELAB": {"L*": 76, "a*": 1, "b*": 8, "C*": 8}, "sunlight_absorbed_by_an_opaque_piece_percent": 49, "daylight_through_a_10_nm_film_percent": 24, "width_of_hyperbolic_range_eV": 0.01, "absorption_of_a_small_sphere_in_water_um2_per_um3": {"400 to 700 nm": 13, "700 to 1350 nm": 3.0}, "mean_interband_ε2_from_800_to_2500_nm": 16}, "structure": {"cell": {"a": 7.425, "c": 3.953}, "sites": [["Tm", "3f", 0.4036, 0, 0], ["Pt", "1a", 0, 0, 0], ["Pt", "2d", "1/3", "2/3", 0.5], ["Sn", "3g", 0.7391, 0, 0.5]], "relaxed_in": "r²SCAN", "starting_structure": "a calculated one from the Materials Project"}, "ground_state": {"method": "r²SCAN", "program": "our DFT code", "energy_above_hull_meV_per_atom": 0, "magnetic_order_without_4f_moments": "none"}, "notes_on_the_results": {"notes": ["The free electrons' plasma energy is 3.12 eV (2.4 across c and 4.2 along c). The plasmon is given for light polarised along c, where the crystal conducts best. That polarisation's ε₁ first rises through zero at 0.73 eV, but with an ε₂ of 5.7 that is too damped to count as a plasmon. The lowest zero that is sharp, or has little loss, is the plasmon at 14.88 eV.", "Up to 8 eV, the mean ε₂ of the transitions between bands has local peaks of 30 at 1.5 eV and 17 at 3.2 eV. For light polarised along c, the ε₂ of the transitions between bands is already over 1 at 0.3 eV, the lowest energy that is looked at, so no onset is given. A clear window, in which it stays under 1 just above the plasmon, is looked for only where the plasmon lies under 5 eV.", "At 633 nm, by axis, ε is 9.9 + 25i across c and −4.9 + 16i along c. Depending on the polarisation, it reflects 53% across c and 57% along c, a contrast of 4 points.", "Between 0.5 and 5 eV, a small sphere of it in water absorbs with its most prominent peak at 2.62 eV, where its cross-section for each volume is 17 μm² per μm³ and ε is 2.6 + 8.8i. By 5 eV that cross-section has risen further, to 59. The sphere's plasmon needs ε₁ near −3.5 and a small ε₂.", "From 1.44 eV to 2.31 eV, ε₁ is negative for one polarisation and positive for another, and that is the widest of several such stretches. But to count as hyperbolic it has to be larger in size than ε₂ in both, and no such range is 0.05 eV wide. Within that stretch it comes nearest at 1.80 eV, where ε is 11 + 25i across c and −6.5 + 21i along c.", "The remaining notes are on the crystal's structure and ground state.", "Learned potentials relaxed some other structures of this formula and put them higher, and DFT didn't calculate them, so one may still be lower."]}, "run_times": {"this_property": ["Our DFT code, r²SCAN single point with independent-particle optics (9 atoms, 396 k-points, 85 empty bands): 36 min on 4 vCPUs (AMD EPYC)."]}}